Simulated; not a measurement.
{"formula": "C18H16MnN5O4", "space_group": "P-1", "property": "relaxed structure and formation energy", "method": {"name": "r²SCAN+rVV10", "program": "dft", "known_error": "On molecular and organic crystals with hydrogen in our tests, none with a Hubbard U, it put 14 formation energies 0.1 eV per atom below their measured enthalpies, and made volumes 5% too small, on average. Its competing phases and elements may have used one too. Put on one zero, their energies agreed within 0.13 meV per atom in nine of ten, but about one magnetic run in fifty ended in another state."}, "notes": ["The hull is built from a list of measured and predicted phases of these elements, in the same method. Most of those were relaxed by a learned potential and then loosely by DFT, which in a few left the potential's cell as it was.", "In our tests the cohesive energies of 22 transition metals missed by 0.4 eV per atom on average, and a compound carries its elements' errors in proportion.", "The formation energy leaves out zero-point energy, which matters with so much hydrogen.", "An organic compound can lie far above the hull and still keep, since its bonds change only over high barriers.", "The groups are judged by their atoms' distances, and leave out bonds to metals.", "A label such as C1 counts that element's sites, in the structure's order.", "The formation energy is relative to antiferromagnetic δ-Mn (lower in r²SCAN+rVV10 than its usual form), graphite, O₂ molecules, N₂ molecules and H₂ molecules.", "Our list of phases has no other structure of this formula, so none was compared.", "r²SCAN makes azides too stable beside N₂. In our tests without dispersion, 11 metal azides all came out below their measured formation enthalpies (Gray and Waddington, 1956, Proc. R. Soc. Lond. A 235, 106), by 0.5 to 1.1 eV for each N₃ group. So an azide can seem stable though the real one would release energy by giving off N₂.", "Its gap is called direct or indirect in the zone of the magnetic cell, which is twice as large as the crystal's primitive cell and folds its bands.", "Without a U, the gap in r²SCAN+rVV10 of a compound with moments on an open d shell can be several times too narrow.", "r²SCAN+rVV10 can choose the wrong magnetic order, or give one to a crystal that really has none."], "values": {"formation_energy_eV_per_atom": -0.187, "energy_above_hull_meV_per_atom": 254, "cohesive_energy_eV_per_atom": 5.07, "band_gap_eV": 1.76, "gap_is_direct": false, "least_direct_gap_eV": 1.79, "density_g_per_cm3": 1.71, "volume_Å3_per_atom": 9.32, "magnetic_order": "antiferromagnetic", "kind_of_order_is_decided_in_this_method": true, "net_moment_μB_per_formula_unit": 0.0, "covalent_groups_of_non_metals_per_formula_unit": {"C9H8NO2": 2, "N3": 1}, "dimensions_of_bonding": 1, "is_polar": false, "nearest_neighbours_Å": {"C–H": 1.08, "N–N": 1.18, "C–N": 1.3, "C–O": 1.31, "C–C": 1.38, "Mn–O": 1.88}, "neighbours": {"Mn": "2 O at 1.88 Å and 4 N (2 at 1.98 and 2 at 2.31 Å) [MnO₂N₄ octahedron, uneven bonds]", "C1": "1 N at 1.30 Å, 1 O at 1.34 Å and 1 C at 1.44 Å", "C2": "3 C (1 at 1.41, 1 at 1.42 and 1 at 1.44 Å)", "C3, C7, C8 and C9": "1 H at 1.08 to 1.09 Å and 2 C at 1.38 to 1.41 Å (C–C–C 119 to 121°)", "C4": "2 H at 1.09 Å (108° apart), 1 N at 1.47 Å and 1 C at 1.53 Å (N–C–C 103°)", "C5": "2 H at 1.09 Å (110° apart), 1 O at 1.46 Å and 1 C at 1.53 Å (O–C–C 104°)", "C6": "1 O at 1.31 Å and 2 C at 1.41 and 1.42 Å", "O1": "2 C at 1.34 and 1.46 Å (107° apart)", "O2": "1 C at 1.31 Å and 1 Mn at 1.88 Å (C–O–Mn 131°)", "N1": "2 N at 1.18 Å (180° apart)", "N2": "2 C at 1.30 and 1.47 Å (109° apart) and 1 Mn at 1.98 Å", "N3": "1 N at 1.18 Å and 1 Mn at 2.31 Å (N–N–Mn 132°)", "H1, H2, H3, H4, H5, H6, H7 and H8": "1 C at 1.08 to 1.09 Å"}, "lowest_mixture_of_other_formulas": [{"formula": "C", "share_of_atoms": 0.385}, {"formula": "NH4CH2O2N", "space_group": "Ibam", "share_of_atoms": 0.271, "formation_energy_eV_per_atom": -0.731, "structure_is_from": "the Materials Project"}, {"formula": "NH3", "space_group": "P2_13", "share_of_atoms": 0.212, "formation_energy_eV_per_atom": -0.365, "structure_is_from": "the Materials Project"}, {"formula": "NH3·H2O", "space_group": "Pbca", "share_of_atoms": 0.08, "formation_energy_eV_per_atom": -0.675}, {"formula": "Mn3O4", "space_group": "I4_1/amd", "share_of_atoms": 0.053, "formation_energy_eV_per_atom": -2.125}], "energy_above_that_mixture_meV_per_atom": 254}, "measured": ["Measured at an unlisted temperature: a = 6.336 Å, b = 6.646 Å, c = 11.911 Å, α = 80.02°, β = 82.16° and γ = 62.72° (Inorganic Chemistry, 2010; COD 4315880). The relaxed volume is 6.4% smaller. In the measured cell, the relaxed fractional coordinates put every atom but H within 0.17 Å of its measured place, and every H within 0.31 Å. A measured place of H is often rough, above all where it was found with X-rays, which hardly see H and put it too near the atom that it is bonded to.", "Measured: volume 9.96 Å³/atom (296 K, diffraction)."], "structure": {"cell": {"a": 6.226, "b": 6.582, "c": 11.727, "alpha": 79.23, "beta": 82.77, "gamma": 60.38}, "sites": [["Mn", "1a", 0, 0, 0], ["C", "2i", 0.018, 0.9569, 0.7533], ["C", "2i", 0.1428, 0.0946, 0.7168], ["C", "2i", 0.1814, 0.158, 0.5979], ["C", "2i", 0.1542, 0.2525, 0.1407], ["C", "2i", 0.1719, 0.2484, 0.2702], ["C", "2i", 0.2376, 0.1567, 0.801], ["C", "2i", 0.3122, 0.2789, 0.5611], ["C", "2i", 0.3731, 0.2776, 0.761], ["C", "2i", 0.4093, 0.3366, 0.6436], ["O", "2i", 0.0394, 0.1233, 0.3283], ["O", "2i", 0.2124, 0.1025, 0.9133], ["N", "1e", 0.5, 0.5, 0], ["N", "2i", 0.0421, 0.1018, 0.1408], ["N", "2i", 0.3266, 0.6272, 0.0529], ["H", "2i", 0.0358, 0.4293, 0.0964], ["H", "2i", 0.1077, 0.1093, 0.5351], ["H", "2i", 0.0795, 0.4223, 0.2972], ["H", "2i", 0.3409, 0.3257, 0.4692], ["H", "2i", 0.3333, 0.1805, 0.0942], ["H", "2i", 0.36, 0.1476, 0.3002], ["H", "2i", 0.4513, 0.319, 0.8252], ["H", "2i", 0.5155, 0.4285, 0.6155]], "relaxed_in": "r²SCAN+rVV10", "before_relaxation": {"source": "a measured one from the Crystallography Open Database", "space_group": "P-1", "cell": {"a": 6.336, "b": 6.646, "c": 11.911, "alpha": 80.02, "beta": 82.16, "gamma": 62.72}, "sites": [["Mn", "1a", 0, 0, 0], ["C", "2i", 0.0045, 0.9645, 0.7564], ["C", "2i", 0.1326, 0.1008, 0.7193], ["C", "2i", 0.174, 0.1605, 0.6017], ["C", "2i", 0.1764, 0.2376, 0.1391], ["C", "2i", 0.1882, 0.2385, 0.2663], ["C", "2i", 0.223, 0.1684, 0.8005], ["C", "2i", 0.3018, 0.2829, 0.5651], ["C", "2i", 0.3555, 0.2917, 0.7602], ["C", "2i", 0.3933, 0.3466, 0.6446], ["O", "2i", 0.0572, 0.1127, 0.3242], ["O", "2i", 0.1953, 0.1184, 0.9121], ["N", "1e", 0.5, 0.5, 0], ["N", "2i", 0.0548, 0.0932, 0.1395], ["N", "2i", 0.3283, 0.6411, 0.0402], ["H", "2i", 0.0856, 0.3906, 0.1016], ["H", "2i", 0.1143, 0.1165, 0.5483], ["H", "2i", 0.1141, 0.3934, 0.2855], ["H", "2i", 0.3268, 0.3228, 0.4874], ["H", "2i", 0.3345, 0.1719, 0.1012], ["H", "2i", 0.3519, 0.1635, 0.2874], ["H", "2i", 0.4179, 0.3364, 0.8121], ["H", "2i", 0.4815, 0.4275, 0.6195]]}}, "notes_on_the_results": {"notes": ["DFT reaches this structure both by itself and after a learned potential has taken the relaxation's first steps. No distortion of lower symmetry was looked for, except any that an order of spins or orbitals brings, so the crystal may be unstable against one.", "Its volume ends 6% smaller than in the measured structure from which it began. The calculation leaves out thermal and zero-point expansion.", "The strongest bonds, judged by their lengths, form chains, and the shortest contact between those is H–H at 2.24 Å. Between atoms other than H it is C–N at 3.11 Å."]}, "run_times": {"relaxation_and_ground_state": ["The learned potential PET-OMat, first guess at the structure, which DFT may not use (44 atoms): 24 s on 4 vCPUs (AMD EPYC).", "r²SCAN+rVV10 single point, 16 runs (spin-polarised): from 8 s (44 atoms, 24 k-points, light settings) to 28 s (88 atoms, 12 k-points, light settings) on 16 vCPUs, summing to 3.5 min.", "r²SCAN+rVV10 relaxation, 7 runs (spin-polarised): from 22 s (44 atoms, 60 k-points, 2 steps) to 57 s (44 atoms, 40 k-points, 14 steps) on 16 vCPUs (AMD EPYC), summing to 4.5 min.", "r²SCAN+rVV10 single point with band energies, 3 runs (88 atoms, 54 k-points, spin-polarised): from 51 s (bands at 15 k-points) to 2.3 min (bands at 87 k-points) on 16 vCPUs (AMD EPYC), summing to 4.9 min.", "Together these used 3.5 vCPU-hours."]}}